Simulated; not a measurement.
{"formula": "LiCoO2", "space_group": "R-3m", "property": "each d shell's own U and V, and the gap and moments with them", "method": {"name": "linear response for U and V in r²SCAN, starting from the crystal as relaxed in r²SCAN+U (U = 2.3 eV on Co)", "program": "dft", "settings": {"element": "Co"}, "run_in": "r²SCAN+U+V", "as_run": ["The DFT code calculated U and V by linear response in r²SCAN, without spin and with no atom moved, and repeated that until they were self-consistent."], "by_quantity": ["band gap: r²SCAN with its own U and V"], "in_general": "U, the repulsion within a d shell, and V, that with the ligands' p shells, come from their occupations' response to shifted levels, self-consistently in r²SCAN, on the ground state's structure and magnetic order. A U belongs to its functional and orbitals, here the 2+ ions'. Gaps missed measured ones by 0.4 eV on average in chlorides, bromides and chalcogenides, and 1 in oxides. MnF₂'s is over 3 eV too narrow. The DFT code calculates the states, their responses and each U and V. Our own scripts take means, gaps and orbitals' shares from its outputs, and the middle of any V that it gives only as a range.", "caveats": ["U and V are calculated, but the orbitals on which they act were chosen here partly for giving gaps nearer to some measured ones, perhaps including this crystal's."]}, "notes": ["The DFT code calculated U and V by linear response in r²SCAN, without spin and with no atom moved, and repeated that until they were self-consistent."], "values": {"mean_U_by_linear_response_in_r²SCAN_in_eV": 7.45, "mean_V_to_the_ligands_by_linear_response_in_r²SCAN_in_eV": 1.03, "band_gap_by_r²SCAN+U+V_in_eV": 4.63, "band_gap_by_r²SCAN+U_with_its_own_U_and_no_V_in_eV": 4.18, "largest_moment_of_an_atom_by_r²SCAN+U+V_in_μB": 0}, "structure": {"cell": {"a": 2.807, "c": 14.002}, "sites": [["Li", "3a", 0, 0, 0], ["Co", "3b", 0, 0, 0.5], ["O", "6c", 0, 0, 0.2398]], "relaxed_in": "r²SCAN+U (U = 2.3 eV on Co)", "starting_structure": "a measured one from the Crystallography Open Database"}, "notes_on_the_results": {"notes": ["U: Co 7.45 eV. V: Co–O 1.03 eV at 1.92 Å.", "Raising the d levels of one Co atom drives electrons out of its shell at 0.204 per eV with the potential held, and at 0.0841 once the other electrons have responded. U is roughly the difference of those two rates' reciprocals.", "Occupations of the natural d orbitals, out of 1: Co, 7.16 electrons, 1.00 × 3, 0.30 × 2 of each spin.", "Band gap: U and V give 4.63 eV, the same U alone gives 4.18 eV, and plain r²SCAN gives 1.90 eV.", "Within 0.3 eV of the k-mesh's band edges, the valence band is 90% O p and 9% Co d, and the conduction band 72% Co d and 21% O p. Here d is counted on the 2+ ions' orbitals. So large a U sinks the filled d levels too far: the top came out mostly O p even in oxides whose real top is a 3d shell's, such as LiCoO₂, so this can't show whether the real top is d or p."]}, "run_times": {"this_calculation": ["r²SCAN+U+V self-consistent Hubbard parameters by DFPT with ground states and bands (4 atoms, 49 k-points, 49-point q-mesh): 66 s on 4 vCPUs (Intel Xeon)."]}}